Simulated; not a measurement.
{"formula": "SrAuF6", "space_group": "C2/m", "property": "magnetic ground state among collinear orders", "method": {"name": "r²SCAN", "program": "dft", "known_error": "On insulators without a U in our tests, it told rightly whether a magnet has a net moment or is an antiferromagnet in 124 of 135, missed measured ordered moments by 0.4 μB on average, and gave an order to 9 of 22 that really have none. Its competing phases and elements may have used any of our builds. Put on one zero, their energies agreed within 0.13 meV per atom in nine of ten, but about one magnetic run in fifty ended in another state."}, "notes": ["The moments are spins alone, and a site's is that within a sphere whose radius is about 0.4 of its atom's shortest bond.", "A label such as F2 counts that element's sites, in the structure's order.", "The values with spin–orbit coupling rest on a further run, with no atom moved and the spins started along c. All the others leave it out."], "caution": "Some of these results are doubtful; see the notes after them.", "values": {"magnetic_order": "antiferromagnetic", "kind_of_order_is_decided_in_this_method": true, "net_moment_μB_per_formula_unit": 0.0, "site_moments_μB": {"Au": [0.41, -0.41], "F2": [0.12, -0.12]}, "with_spin_orbit": {"sizes_of_spin_moments_μB": {"Au": 0.4}}, "without_it_on_the_same_k_points": {"sizes_of_spin_moments_μB": {"Au": 0.41}}, "list_of_orders": [{"order": "the ground state's order (spins opposed in none of the Au–Au pairs at 4.57 Å, all at 5.77 Å and none at 6.42 Å)", "energy_meV_per_magnetic_atom": -14.6}, {"order": "spins opposed in all of the Au–Au pairs at 4.57 Å, none at 5.77 Å and none at 6.42 Å", "energy_meV_per_magnetic_atom": -14.1}, {"order": "spins opposed in half of the Au–Au pairs at 4.57 Å, none at 5.77 Å and none at 6.42 Å", "energy_meV_per_magnetic_atom": -8.1}, {"order": "spins opposed in half of the Au–Au pairs at 4.57 Å, none at 5.77 Å and all at 6.42 Å", "energy_meV_per_magnetic_atom": -7.9}, {"order": "parallel spins", "energy_meV_per_magnetic_atom": 0}]}, "structure": {"cell": {"a": 6.423, "b": 6.514, "c": 5.766, "beta": 109.18}, "sites": [["Sr", "2a", 0, 0, 0], ["Au", "2d", 0, 0.5, 0.5], ["F", "4i", 0.1987, 0, 0.4862], ["F", "8j", 0.1115, 0.3037, 0.7945]], "relaxed_in": "r²SCAN", "starting_structure": "a calculated one from the Alexandria database"}, "ground_state": {"method": "r²SCAN", "program": "dft", "energy_above_hull_meV_per_atom": 39}, "notes_on_the_results": {"notes": ["By their coarse meshes of k-points, the list's energies can be several meV off.", "Spins are parallel out to 4.57 Å, and opposed in all of the Au–Au pairs at 5.77 Å and in none at 6.42 Å. The spins form alternating (001) layers, 5.4 Å apart.", "This is the lowest state found from eight collinear starts. The list's distances and energies, per Au, are from rougher runs with fewer k-points, on the structure relaxed from parallel spins. With the full k-points, and relaxed only where that promised a gain, this state lies 14.6 meV per Au below parallel spins. Relaxing this order promised next to no gain, so its structure is the one to which the parallel start relaxed. The list leaves out further states, from −7.3 up.", "Without a U, the gap in r²SCAN of a compound with moments on an open d shell can be several times too narrow."]}}